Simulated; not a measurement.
{"material": "amorphous SiO₂/largely crystalline HfO₂ with an oxide layer of 75% Ra and 25% Ta", "family": "dipole layers between amorphous silica and largely crystalline hafnia", "design": {"dopant": "Ra", "codopant": "Ta", "share": 25}, "added_cations_1e14_per_cm2": {"Ra": 5.44, "Ta": 1.81}, "method": "Learned potentials made this structure. NEP89 quenched the two films, and PET-MAD relaxed them, and then, with every mass set to 25 u, melted the middle of the stack at 5000 K, held it at 3200 K for 4.5 ps, cooled it to 1400 K in 9 ps and then to 100 K, and relaxed it. r²SCAN at 500 eV (PAW, Γ point, dipole correction) then relaxed it for up to 12 steps, towards 0.12 eV/Å. Atoms tagged 0 stayed where the potentials put them, and those tagged 2 moved as one body. The undoped stacks' and crystalline oxides' values were calculated beforehand in the DFT code, with the same PAW files. A threshold shift is the vacuum step of a blank, which is the same stack with a layer of HfO₂, less this stack's.", "check_against_measurements": "This method missed its check: for six elements, differences between mean shifts were 0.32 V off, where 0.25 was allowed and predicting no change gives 0.44. That supports a large change's direction, and not its size. The other quantities are unchecked. No measured shift was compared for Ra.", "limits": "There is no silicon channel, gate metal or fixed charge, and the layer was put at the interface by hand. The potentials have no explicit long-range electrostatics. PET-MAD's energies favour large dipoles more than r²SCAN's do, so it probably exaggerates differences between layers. The slab's free faces can set its gap. The melt's height is fixed by an assumed volume for each oxide, which the added thickness mostly repeats.", "note": "This is one small glass. Its step scatters from glass to glass by 0.6 to 1.2 V, depending on the layer, so only the mean of many is a prediction. A state's shares are as the DFT code divides it among the atoms, and another division would give other shares.", "zero_of_the_shifts": "The blank only adds HfO₂ to HfO₂, which should shift nothing, yet its vacuum step lies 0.26 ± 0.05 V from that of the stack with no layer, for an unknown cause. So the zero of these shifts is unsure by about that much, and those from the blank were mostly more negative than the measured ones.", "threshold_shift_of_all_cells_V": {"mean": -0.951, "standard_error": 0.089, "cells": 128, "mean_from_the_stack_with_no_layer": -0.686}, "r2SCAN": {"vacuum_step_hafnia_less_silica_eV": -0.31, "slab_gap_eV": 4.209, "highest_filled_state_shares": {"Si": 0.0, "O": 0.93, "Hf": 0.04, "Ta": 0.0, "Ra": 0.03}, "lowest_empty_state_shares": {"Si": 0.17, "O": 0.65, "Hf": 0.1, "Ta": 0.01, "Ra": 0.06}, "threshold_shift_V": -1.218, "largest_force_left_eV_per_angstrom": 0.465, "dopants": {"Ra": {"effective_coordination_number": 6.8, "oxygen_bond_angstrom": 2.841, "share_of_its_oxygens_on_Si": 0.18, "share_of_its_oxygens_on_Hf": 0.85}, "Ta": {"effective_coordination_number": 5.01, "oxygen_bond_angstrom": 1.938, "share_of_its_oxygens_on_Si": 0.2, "share_of_its_oxygens_on_Hf": 0.7}}, "Si_O_Si_bridges": 45, "oxygens_on_one_Si": 6, "O_O_bonds": 0}, "structure_from_the_learned_potentials": {"cell_angstrom": [10.5, 10.5, 30.0], "elements": "Si O O O O O O O O O Si O Si O O Si Si Si O O O O Si O O O O O Si O O Si O O O Si Si O O O O O O O O Si O Si O O Si Si Si O Si Si Si Si O O Si O O Si O O O Si O O Si O O O Hf Hf Hf O O Hf Hf O O O O Hf O O O Hf O O Hf O O O Hf O O Hf Hf Hf O Hf O O O O Hf O Hf O O O Hf Hf O O O O Hf O Hf O Hf O O O O Hf O O O O O O O Hf O O O O Hf Hf Ta O O O Ta Ra Ra O O Ra O Ra O O O Ra O O Ra", "tags": "1011111110001011000010010010010011111100010010001011111110001100110001112112111111112222111212121212212112212222211121222121221212221121112112221111111111111111111", "positions_angstrom": [[6.63, 3.966, 11.531], [1.604, 3.578, 8.677], [9.03, 1.645, 9.638], [0.408, 3.009, 10.909], [5.35, 3.177, 12.16], [8.133, 9.667, 9.869], [7.124, 0.189, 12.032], [6.039, 4.546, 10.122], [5.541, 9.252, 10.548], [5.848, 6.997, 9.04], [1.526, 3.075, 7.144], [8.261, 9.441, 5.413], [8.177, 1.32, 12.478], [1.726, 1.472, 7.079], [9.772, 6.724, 11.941], [0.404, 7.933, 11.855], [8.939, 3.014, 6.059], [4.393, 4.19, 7.086], [9.164, 0.213, 7.536], [5.529, 4.785, 6.028], [4.594, 1.151, 10.435], [5.599, 0.946, 6.242], [9.341, 0.075, 5.918], [10.445, 9.002, 12.95], [7.541, 5.536, 7.597], [2.897, 3.779, 6.481], [5.37, 6.308, 17.791], [0.413, 10.182, 5.657], [8.28, 0.438, 8.857], [1.918, 7.396, 12.182], [4.138, 5.215, 8.319], [7.196, 8.347, 6.045], [1.698, 5.253, 10.809], [7.447, 8.015, 11.829], [0.922, 0.578, 9.935], [10.331, 1.552, 10.575], [1.456, 9.586, 9.533], [3.615, 1.262, 12.847], [1.435, 9.415, 7.897], [3.192, 10.084, 6.008], [8.231, 4.339, 5.356], [9.745, 1.006, 12.009], [5.116, 2.912, 7.782], [6.744, 0.899, 8.571], [8.334, 6.601, 9.813], [7.1, 5.345, 6.038], [7.702, 2.66, 7.083], [7.386, 6.855, 8.541], [2.948, 9.508, 10.163], [7.171, 6.848, 5.358], [1.715, 3.736, 10.274], [4.997, 5.728, 9.59], [4.153, 2.162, 11.625], [7.789, 2.814, 11.885], [4.403, 10.154, 9.839], [8.24, 6.652, 11.422], [7.051, 9.387, 11.059], [1.708, 10.411, 6.64], [7.702, 8.119, 7.575], [9.097, 1.572, 5.267], [2.508, 4.682, 14.346], [3.325, 5.467, 13.126], [4.488, 10.1, 8.237], [6.295, 1.896, 7.38], [0.515, 8.518, 10.319], [0.968, 4.899, 14.104], [5.653, 8.899, 6.063], [4.717, 10.113, 6.628], [10.487, 3.394, 6.57], [3.041, 3.102, 10.927], [2.755, 6.077, 11.728], [4.071, 6.274, 10.795], [4.702, 6.257, 24.732], [3.619, 8.947, 17.652], [10.466, 0.086, 14.198], [6.14, 9.76, 23.206], [1.23, 5.438, 17.178], [2.868, 5.356, 15.822], [6.041, 2.572, 21.108], [9.429, 1.55, 20.616], [3.567, 0.349, 17.773], [8.464, 1.163, 14.049], [1.608, 0.394, 18.481], [9.372, 7.378, 20.664], [2.26, 6.259, 24.681], [0.89, 2.759, 23.2], [9.952, 9.758, 24.732], [5.026, 1.01, 22.914], [5.442, 0.996, 18.252], [5.931, 0.789, 20.179], [0.946, 2.748, 21.106], [10.274, 8.009, 22.918], [8.689, 3.724, 18.059], [5.027, 8.008, 22.919], [2.918, 2.612, 19.453], [10.276, 4.51, 22.916], [2.083, 1.041, 20.411], [2.26, 2.759, 24.674], [3.828, 0.088, 20.069], [8.806, 4.507, 24.309], [6.143, 2.758, 23.211], [9.704, 5.395, 20.531], [9.952, 6.258, 24.732], [7.47, 7.783, 20.554], [0.398, 10.454, 20.812], [5.026, 4.507, 22.918], [2.302, 1.006, 22.719], [1.958, 10.132, 14.417], [0.891, 6.26, 23.206], [2.26, 9.762, 24.679], [3.554, 4.506, 24.306], [7.511, 2.761, 24.688], [7.554, 4.504, 22.725], [3.224, 3.234, 14.469], [6.455, 4.443, 20.394], [2.52, 4.314, 20.456], [7.554, 1.014, 22.725], [2.462, 1.773, 16.614], [7.553, 8.008, 22.724], [4.701, 9.758, 24.73], [3.554, 1.007, 24.304], [8.728, 3.531, 20.44], [6.14, 6.257, 23.208], [1.108, 5.868, 21.015], [3.555, 8.007, 24.308], [7.51, 9.762, 24.679], [0.947, 7.276, 16.736], [2.304, 4.51, 22.72], [6.201, 9.45, 21.014], [8.805, 8.008, 24.308], [9.954, 2.757, 24.729], [10.274, 1.008, 22.914], [6.751, 3.558, 18.619], [6.891, 7.88, 15.922], [4.701, 2.756, 24.733], [7.916, 0.643, 19.811], [4.447, 4.699, 20.229], [0.415, 1.719, 16.954], [7.511, 6.26, 24.681], [10.038, 2.017, 18.774], [6.109, 6.427, 21.146], [2.303, 8.008, 22.724], [0.891, 9.759, 23.204], [8.806, 1.008, 24.309], [7.074, 6.816, 17.368], [7.803, 5.811, 19.498], [7.53, 8.305, 18.571], [8.126, 5.298, 16.768], [2.88, 1.315, 14.663], [10.416, 8.765, 18.489], [7.13, 0.174, 16.301], [8.646, 2.398, 16.603], [4.298, 0.472, 15.655], [3.806, 7.68, 20.012], [7.463, 5.321, 12.072], [3.318, 7.991, 15.328], [10.239, 5.136, 18.69], [0.827, 1.842, 14.636], [2.462, 5.35, 18.703], [9.19, 4.081, 14.427], [0.31, 3.715, 16.676], [10.095, 10.445, 16.154], [4.495, 3.816, 17.376]]}, "structure_after_r2SCAN": {"cell_angstrom": [10.5, 10.5, 30.0], "elements": "Si O O O O O O O O O Si O Si O O Si Si Si O O O O Si O O O O O Si O O Si O O O Si Si O O O O O O O O Si O Si O O Si Si Si O Si Si Si Si O O Si O O Si O O O Si O O Si O O O Hf Hf Hf O O Hf Hf O O O O Hf O O O Hf O O Hf O O O Hf O O Hf Hf Hf O Hf O O O O Hf O Hf O O O Hf Hf O O O O Hf O Hf O Hf O O O O Hf O O O O O O O Hf O O O O Hf Hf Ta O O O Ta Ra Ra O O Ra O Ra O O O Ra O O Ra", "tags": "1011111110001011000010010010010011111100010010001011111110001100110001112112111111112222111212121212212112212222211121222121221212221121112112221111111111111111111", "positions_angstrom": [[6.622, 4.017, 11.52], [1.604, 3.578, 8.677], [9.028, 1.681, 9.58], [0.418, 3.047, 10.881], [5.346, 3.223, 12.145], [8.12, 9.676, 9.863], [7.112, 0.26, 12.006], [6.006, 4.594, 10.12], [5.513, 9.315, 10.56], [5.848, 6.997, 9.04], [1.526, 3.075, 7.144], [8.261, 9.441, 5.413], [8.17, 1.389, 12.472], [1.726, 1.472, 7.079], [9.726, 6.822, 11.961], [0.348, 8.044, 11.886], [8.939, 3.014, 6.059], [4.393, 4.19, 7.086], [9.164, 0.213, 7.536], [5.529, 4.785, 6.028], [4.554, 1.214, 10.406], [5.599, 0.946, 6.242], [9.341, 0.075, 5.918], [10.387, 9.124, 12.962], [7.541, 5.536, 7.597], [2.897, 3.779, 6.481], [5.466, 6.518, 18.042], [0.413, 10.182, 5.657], [8.28, 0.438, 8.857], [1.867, 7.502, 12.16], [4.138, 5.215, 8.319], [7.196, 8.347, 6.045], [1.67, 5.36, 10.729], [7.388, 8.061, 11.822], [0.917, 0.64, 9.891], [10.316, 1.603, 10.548], [1.427, 9.629, 9.54], [3.474, 1.45, 12.783], [1.435, 9.415, 7.897], [3.192, 10.084, 6.008], [8.231, 4.339, 5.356], [9.706, 1.049, 11.951], [5.116, 2.912, 7.782], [6.744, 0.899, 8.571], [8.328, 6.629, 9.816], [7.1, 5.345, 6.038], [7.702, 2.66, 7.083], [7.386, 6.855, 8.541], [2.924, 9.559, 10.158], [7.171, 6.848, 5.358], [1.697, 3.824, 10.267], [4.958, 5.766, 9.598], [4.123, 2.268, 11.574], [7.786, 2.877, 11.846], [4.376, 10.205, 9.843], [8.21, 6.712, 11.43], [7.03, 9.446, 11.062], [1.708, 10.411, 6.64], [7.702, 8.119, 7.575], [9.097, 1.572, 5.267], [2.443, 4.885, 14.196], [3.401, 5.662, 13.063], [4.488, 10.1, 8.237], [6.295, 1.896, 7.38], [0.455, 8.601, 10.326], [1.022, 4.797, 13.52], [5.653, 8.899, 6.063], [4.717, 10.113, 6.628], [10.487, 3.394, 6.57], [3.088, 3.262, 10.84], [2.703, 6.187, 11.692], [4.005, 6.4, 10.719], [4.556, 7.044, 24.553], [3.322, 9.3, 17.623], [10.456, 0.202, 14.276], [5.995, 10.547, 23.027], [0.965, 5.879, 17.048], [2.527, 5.774, 15.585], [5.82, 3.346, 20.921], [9.248, 2.09, 20.596], [3.438, 0.699, 17.675], [8.432, 1.28, 14.039], [1.479, 0.864, 18.404], [9.127, 7.893, 20.642], [2.114, 7.046, 24.502], [0.744, 3.546, 23.022], [9.807, 10.546, 24.553], [4.88, 1.797, 22.736], [5.307, 1.465, 18.051], [5.773, 1.546, 19.975], [0.79, 3.5, 20.969], [10.129, 8.796, 22.739], [8.562, 4.088, 18.046], [4.881, 8.795, 22.74], [2.582, 3.361, 19.136], [10.13, 5.297, 22.737], [1.882, 1.781, 20.19], [2.114, 3.546, 24.495], [3.663, 0.86, 19.926], [8.661, 5.295, 24.13], [5.998, 3.546, 23.032], [9.477, 5.892, 20.505], [9.807, 7.046, 24.553], [7.326, 8.528, 20.375], [0.332, 11.047, 20.82], [4.88, 5.295, 22.739], [2.156, 1.794, 22.54], [1.928, 10.291, 14.453], [0.746, 7.047, 23.027], [2.114, 10.55, 24.5], [3.408, 5.294, 24.128], [7.365, 3.549, 24.509], [7.408, 5.292, 22.546], [3.251, 3.497, 14.518], [6.087, 5.174, 20.029], [2.186, 5.062, 20.168], [7.408, 1.801, 22.546], [2.345, 2.066, 16.508], [7.407, 8.796, 22.545], [4.555, 10.545, 24.551], [3.408, 1.794, 24.125], [8.569, 3.992, 20.375], [5.995, 7.045, 23.029], [0.886, 6.628, 20.858], [3.409, 8.794, 24.129], [7.365, 10.549, 24.5], [0.184, 7.503, 16.496], [2.158, 5.298, 22.541], [6.043, 10.204, 20.83], [8.66, 8.795, 24.129], [9.809, 3.544, 24.55], [10.129, 1.795, 22.735], [6.586, 3.975, 18.474], [6.473, 8.043, 15.878], [4.556, 3.543, 24.554], [7.77, 1.242, 19.666], [4.107, 5.411, 20.174], [0.27, 2.067, 16.956], [7.365, 7.047, 24.502], [10.049, 2.477, 18.817], [5.991, 7.165, 20.926], [2.158, 8.796, 22.545], [0.745, 10.546, 23.025], [8.661, 1.795, 24.13], [7.055, 7.12, 17.344], [7.754, 6.279, 19.337], [7.558, 8.763, 18.345], [8.066, 5.616, 16.692], [2.782, 1.548, 14.62], [10.569, 9.09, 18.531], [7.152, 0.401, 16.395], [8.651, 2.659, 16.672], [4.207, 0.705, 15.586], [3.632, 8.3, 20.101], [7.428, 5.384, 12.07], [3.641, 8.299, 15.186], [10.191, 5.401, 18.732], [0.755, 2.008, 14.494], [2.275, 6.209, 18.49], [9.246, 4.223, 14.311], [0.284, 4.056, 16.532], [10.053, 10.726, 16.217], [4.24, 4.194, 17.126]]}, "run_times": ["melt and quench of 2 cells with the learned potential PET-MAD, 64 runs (163 atoms): 2,093 to 5,482 s each on 4 vCPUs (AMD EPYC, Intel Xeon).", "r²SCAN relaxation, 128 runs (163 atoms): 359 to 2,235 s each on 16 vCPUs (AMD EPYC, Intel Xeon).", "HSE06 single point, 4 runs (163 atoms): 521 to 1,198 s each on 16 vCPUs (AMD EPYC, Intel Xeon)."]}